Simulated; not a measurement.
{"formula": "Cd2TeSe", "space_group": "P-4m2", "property": "point defect", "of": {"defect": "interstitial H"}, "method": {"name": "r²SCAN+rVV10 supercell at one k-point, searched from several starting structures in PBEsol, corrected for its size, and set against HSE06's band edges", "program": "VASP 6.6.1, with our DFT code for the band edges and the permittivity, and pydefect 0.10.1 for the correction", "known_error": "Hydrogen's levels were 0.07 eV from measured ones on average in eight semiconductors; formation energies were 0.5 eV off for Schottky and Frenkel pairs, nearly all in halides, and a like calculation of neutral oxygen vacancies was 0.8 eV off."}, "notes": ["Charges from +1 to −1 were calculated, in a supercell of 48 atoms whose images lie 11.8 Å apart. There, at one mean-value k-point, away from Γ, VASP relaxed eleven defect structures with PBEsol, and then, with r²SCAN+rVV10, the best at each charge that the defect held. A relaxation stops, often at its first step in the second functional, once it is predicted to gain under 4 meV more in the first or 8 meV in the second, and that gain is counted. One that runs out of steps may have up to 50 meV left. The size correction (after Kumagai and Oba) uses a static permittivity of 10.3 to 10.4 by axis.", "H₂ is taken as no richer than at 1000 K and 1 bar, and all else is at 0 K.", "Only its likeliest places were calculated, so a lower one may have been missed. Only the nearest neighbours are listed, so longer bonds may be left out.", "The remaining notes are on the crystal's structure and ground state.", "Without spin–orbit coupling, a narrow gap in r²SCAN+rVV10 of a compound of Sb, Te, Hg or Tl can be too wide as well as too narrow.", "With spin–orbit coupling a gap in r²SCAN+rVV10 is usually too narrow, so it needn't be nearer the real one than the gap without."], "values": {"host_band_gap_eV": 1.35, "stable_charges": [1, -1], "transition_levels": [{"charges": "+1/-1", "above_valence_band_eV": 1.21, "below_conduction_band_eV": 0.15}], "formation_energy_with_fermi_level_at_valence_band_top_eV": {"+1": 0.76, "-1": 3.17}, "formation_energy_with_fermi_level_in_mid_gap_eV": 1.44, "growth_for_these_energies": {"favours_the_defect": "most", "chemical_potentials_from_elements_at_0_K_eV": {"H": -0.71}, "in_equilibrium_with": ["H₂ gas at 1000 K and 1 bar"]}}, "structure": {"cell": {"a": 4.47, "c": 6.284}, "sites": [["Cd", "2g", 0, 0.5, 0.2679], ["Te", "1a", 0, 0, 0], ["Se", "1c", 0.5, 0.5, 0.5]], "relaxed_in": "r²SCAN+rVV10", "starting_structure": "a calculated one from the Materials Project"}, "ground_state": {"method": "r²SCAN+rVV10", "program": "our DFT code", "energy_above_hull_meV_per_atom": 15, "magnetic_order": "none"}, "notes_on_the_results": {"notes": ["Aligned by the mean electrostatic potential, HSE06's valence-band top lies 0.23 eV below r²SCAN+rVV10's, and its conduction-band bottom 0.22 eV above r²SCAN+rVV10's, whose gap is 0.90 eV with the supercell's settings. These values leave out spin–orbit coupling, which narrows the ground state's gap by 0.22 eV. Unless it is said below, a deep level stays put while those edges move, so its depth changes by that edge's shift.", "The level (+1/−1) takes more than one electron at once (negative U), and there the charge 0 lies 0.13 eV higher by a hydrogen-like estimate.", "At a charge of +1, it has 1 Se at 1.49 Å, and one Cd atom has moved 0.9 Å away from it. At a charge of −1, it has 2 Cd at 1.99 to 2.06 Å."]}, "run_times": {"this_property": ["Our DFT code, r²SCAN single point, 2 runs (4 atoms): 7 s (72 k-points) and 9 s (294 k-points) on 4 vCPUs (AMD EPYC).", "Our DFT code, r²SCAN single point with band energies, 3 runs (4 atoms, 245 k-points): from 7 s (bands at 3 k-points) to 16 s (bands at 100 k-points) on 4 vCPUs (AMD EPYC), summing to 33 s.", "Our DFT code, HSE06 single point (4 atoms, 108 k-points): 19 s on 16 vCPUs (AMD EPYC).", "Our DFT code, r²SCAN DFPT Γ-point phonons, permittivity and Born charges with their ground state (4 atoms, 245 k-points, 1,296-point k-mesh for the density and further k-points of its own for the field's response): 25 s on 16 vCPUs (AMD EPYC).", "pydefect, finite-size charge corrections, 14 runs: 2 to 3 s each on 4 vCPUs (AMD EPYC), summing to 29 s.", "Its runs, timed or not, include those on the perfect crystal, and any on an element, but not those behind its hull of competing phases."]}}